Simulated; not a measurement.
{"material": "amorphous Mg₀.₆Si₀.₄O₁.₂N₀.₁₃ on 4H-SiC", "family": "amorphous insulators on GaN and silicon carbide", "design": {"channel": "4H-SiC", "host": "Mg", "guest": "Si", "share": 0.4, "nitrogen": 0.1}, "what": "one periodic stack of amorphous Mg₀.₆Si₀.₄O₁.₂N₀.₁₃ and 4H-SiC(0001), with two interfaces", "formula": "Mg30C120H24N8O70Si140", "method": "Quenched from the melt with the learned potential PET-MAD, and partly relaxed in r²SCAN with the channel's inner planes held. The barriers use this stack's line-up, HSE06 edges for the channel, and dielectric-dependent PBE0 edges for the vibrating glass. The channel is two mirrored halves, whose backs are capped with hydrogen and face each other across a gap.", "check_against_measurements": {"summary": "Barriers for holes were compared with 18 photoemission values from three groups, mostly of simple oxides on GaN. A change of insulator within one group's values was 0.63 eV off, against 1.03 eV for predicting no change, but among the metal oxides alone it was hardly better than predicting no change. Barriers for electrons failed the same check (1.6 eV off, no better than no change), and oxynitrides, the interface's own dipole and the other properties are unchecked.", "properties": {"barrier for holes": {"bar": "missed, with an error in a change of 0.63 eV, where 0.5 was allowed and predicting no change gives 1.03", "least_change_taken_as_resolved": "0.65 eV"}}, "failed": {"barrier for electrons": "an error in a change of 1.63 eV, against a bar of 0.50 and 1.60 for predicting no change"}}, "known_limit": "Against 12 measured cases on GaN and SiC, ten of this method's conduction edges were within about 0.8 eV, as often high as low. MgO's was about 3 eV too low, and that of an oxide of Al and Ti 1.5 eV too high. So a change in the barrier for electrons between insulators was no better than predicting none.", "caveats": ["By our own rule, a cell is partly crystallised if its cations' strongest Bragg peak is over half a perfect crystal's. Glassy ones have 0.15 to 0.4 of it, and some lie between.", "The hybrid's gaps of these glasses can miss those of real films by about 2 eV either way. Silica's is 9.9 eV against a measured 8.9 (Afanas'ev and Stesmans, 2000), and MgO's barriers on GaN are 2.3 eV for holes and 0.1 for electrons, against a measured 1.2 and 2.8 (Supardan and colleagues, 2019)."], "why_null": "On GaN, this method put the conduction edge about 3 eV too low for MgO, and 1.5 eV too high for an oxide of Al and Ti, so it gives no barrier for electrons for insulators like those.", "quench_ps": 13.8, "partly_crystallised": false, "strongest_bragg_peak_of_the_cations": 0.294, "barriers_ev": {"electrons": null, "holes": 1.656}, "r2scan_gap_at_one_k_point_ev": 0.704, "largest_force_left_ev_angstrom": 0.189, "structure_from_learned_potential": {"lattice_angstrom": [[9.228, 5.328, 0.0], [-9.228, 5.328, 0.0], [0.0, 0.0, 45.678]], "sites_fractional": [["Si", 0.0016, 0.4973, 0.5973], ["Si", 0.1679, 0.8307, 0.6007], ["Si", 0.9983, 0.9954, 0.5988], ["Si", 0.162, 0.3237, 0.599], ["Si", 0.3329, 0.6658, 0.5995], ["Si", 0.3301, 0.1635, 0.6001], ["Si", 0.495, 0.4985, 0.6019], ["Si", 0.6687, 0.8316, 0.6001], ["Si", 0.4984, 0.9945, 0.5999], ["Si", 0.6699, 0.3321, 0.6012], ["Si", 0.8342, 0.6605, 0.6012], ["Si", 0.8332, 0.164, 0.6026], ["C", 0.1674, 0.666, 0.5856], ["C", 0.3331, 0.9985, 0.5867], ["C", 0.166, 0.1624, 0.5848], ["C", 0.3288, 0.496, 0.5871], ["C", 0.5003, 0.8303, 0.5858], ["C", 0.5002, 0.332, 0.5886], ["C", 0.6655, 0.6619, 0.5873], ["C", 0.834, 0.9999, 0.5863], ["C", 0.6657, 0.1633, 0.5879], ["C", 0.833, 0.4957, 0.5852], ["C", 0.0004, 0.8294, 0.587], ["C", 0.9987, 0.3284, 0.5862], ["Si", 0.1669, 0.6671, 0.5444], ["Si", 0.3331, 0.9998, 0.545], ["Si", 0.1665, 0.1659, 0.5442], ["Si", 0.3327, 0.4996, 0.545], ["Si", 0.5002, 0.8329, 0.5447], ["Si", 0.5005, 0.3335, 0.5457], ["Si", 0.6663, 0.6655, 0.5455], ["Si", 0.8334, 0.0004, 0.545], ["Si", 0.6666, 0.1661, 0.5455], ["Si", 0.8327, 0.4993, 0.5445], ["Si", 0.0, 0.8324, 0.5451], ["Si", 0.9994, 0.3318, 0.5447], ["C", 0.1667, 0.5, 0.5312], ["C", 0.3333, 0.8333, 0.5312], ["C", 0.1667, 1.0, 0.5312], ["C", 0.3333, 0.3333, 0.5312], ["C", 0.5, 0.6667, 0.5312], ["C", 0.5, 0.1667, 0.5312], ["C", 0.6667, 0.5, 0.5312], ["C", 0.8333, 0.8333, 0.5312], ["C", 0.6667, 1.0, 0.5312], ["C", 0.8333, 0.3333, 0.5312], ["C", 0.0, 0.6667, 0.5312], ["C", 0.0, 0.1667, 0.5312], ["Si", 0.1667, 0.5, 0.4897], ["Si", 0.3333, 0.8333, 0.4897], ["Si", 0.1667, 1.0, 0.4897], ["Si", 0.3333, 0.3333, 0.4897], ["Si", 0.5, 0.6667, 0.4897], ["Si", 0.5, 0.1667, 0.4897], ["Si", 0.6667, 0.5, 0.4897], ["Si", 0.8333, 0.8333, 0.4897], ["Si", 0.6667, 1.0, 0.4897], ["Si", 0.8333, 0.3333, 0.4897], ["Si", 0.0, 0.6667, 0.4897], ["Si", 0.0, 0.1667, 0.4897], ["C", 0.1667, 0.6667, 0.4759], ["C", 0.3333, 0.0, 0.4759], ["C", 0.1667, 0.1667, 0.4759], ["C", 0.3333, 0.5, 0.4759], ["C", 0.5, 0.8333, 0.4759], ["C", 0.5, 0.3333, 0.4759], ["C", 0.6667, 0.6667, 0.4759], ["C", 0.8333, 0.0, 0.4759], ["C", 0.6667, 0.1667, 0.4759], ["C", 0.8333, 0.5, 0.4759], ["C", 0.0, 0.8333, 0.4759], ["C", 0.0, 0.3333, 0.4759], ["Si", 0.1667, 0.6667, 0.4346], ["Si", 0.3333, 0.0, 0.4346], ["Si", 0.1667, 0.1667, 0.4346], ["Si", 0.3333, 0.5, 0.4346], ["Si", 0.5, 0.8333, 0.4346], ["Si", 0.5, 0.3333, 0.4346], ["Si", 0.6667, 0.6667, 0.4346], ["Si", 0.8333, 0.0, 0.4346], ["Si", 0.6667, 0.1667, 0.4346], ["Si", 0.8333, 0.5, 0.4346], ["Si", 0.0, 0.8333, 0.4346], ["Si", 0.0, 0.3333, 0.4346], ["C", 1.0, 0.5, 0.4209], ["C", 0.1667, 0.8333, 0.4209], ["C", 0.0, 0.0, 0.4209], ["C", 0.1667, 0.3333, 0.4209], ["C", 0.3333, 0.6667, 0.4209], ["C", 0.3333, 0.1667, 0.4209], ["C", 0.5, 0.5, 0.4209], ["C", 0.6667, 0.8333, 0.4209], ["C", 0.5, 1.0, 0.4209], ["C", 0.6667, 0.3333, 0.4209], ["C", 0.8333, 0.6667, 0.4209], ["C", 0.8333, 0.1667, 0.4209], ["Si", 1.0, 0.5, 0.3795], ["Si", 0.1667, 0.8333, 0.3795], ["Si", 0.0, 0.0, 0.3795], ["Si", 0.1667, 0.3333, 0.3795], ["Si", 0.3333, 0.6667, 0.3795], ["Si", 0.3333, 0.1667, 0.3795], ["Si", 0.5, 0.5, 0.3795], ["Si", 0.6667, 0.8333, 0.3795], ["Si", 0.5, 1.0, 0.3795], ["Si", 0.6667, 0.3333, 0.3795], ["Si", 0.8333, 0.6667, 0.3795], ["Si", 0.8333, 0.1667, 0.3795], ["C", 0.1667, 0.6667, 0.3656], ["C", 0.3333, 0.0, 0.3656], ["C", 0.1667, 0.1667, 0.3656], ["C", 0.3333, 0.5, 0.3656], ["C", 0.5, 0.8333, 0.3656], ["C", 0.5, 0.3333, 0.3656], ["C", 0.6667, 0.6667, 0.3656], ["C", 0.8333, 0.0, 0.3656], ["C", 0.6667, 0.1667, 0.3656], ["C", 0.8333, 0.5, 0.3656], ["C", 0.0, 0.8333, 0.3656], ["C", 0.0, 0.3333, 0.3656], ["H", 0.1667, 0.6667, 0.3422], ["H", 0.3333, 0.0, 0.3422], ["H", 0.1667, 0.1667, 0.3422], ["H", 0.3333, 0.5, 0.3422], ["H", 0.5, 0.8333, 0.3422], ["H", 0.5, 0.3333, 0.3422], ["H", 0.6667, 0.6667, 0.3422], ["H", 0.8333, 0.0, 0.3422], ["H", 0.6667, 0.1667, 0.3422], ["H", 0.8333, 0.5, 0.3422], ["H", 0.0, 0.8333, 0.3422], ["H", 0.0, 0.3333, 0.3422], ["Si", 0.9957, 0.5048, 0.9993], ["Si", 0.1747, 0.8506, 0.9987], ["Si", 0.0008, 0.0107, 0.9994], ["Si", 0.1627, 0.3391, 0.9989], ["Si", 0.334, 0.6721, 0.0071], ["Si", 0.3338, 0.1757, 0.0024], ["Si", 0.5039, 0.5078, 0.9996], ["Si", 0.6696, 0.8395, 0.9992], ["Si", 0.501, 0.0099, 0.0019], ["Si", 0.6662, 0.3414, 0.9994], ["Si", 0.8331, 0.6745, 0.9999], ["Si", 0.8308, 0.1739, 0.9995], ["C", 0.1674, 0.6759, 0.0116], ["C", 0.3349, 0.008, 0.0151], ["C", 0.1666, 0.175, 0.0138], ["C", 0.333, 0.5043, 0.0132], ["C", 0.5015, 0.8401, 0.0133], ["C", 0.5008, 0.3405, 0.0143], ["C", 0.6674, 0.6739, 0.0141], ["C", 0.8332, 0.0069, 0.0135], ["C", 0.6667, 0.1742, 0.0141], ["C", 0.8324, 0.5068, 0.0138], ["C", 0.0042, 0.8422, 0.0124], ["C", 0.9987, 0.3398, 0.0136], ["Si", 0.1659, 0.6682, 0.0554], ["Si", 0.3331, 0.0013, 0.0559], ["Si", 0.166, 0.1679, 0.0552], ["Si", 0.3332, 0.4998, 0.0556], ["Si", 0.5011, 0.8347, 0.0559], ["Si", 0.5008, 0.3348, 0.0554], ["Si", 0.6673, 0.6678, 0.0551], ["Si", 0.8337, 0.0011, 0.0548], ["Si", 0.6671, 0.1686, 0.0553], ["Si", 0.8325, 0.5005, 0.055], ["Si", 0.0009, 0.8351, 0.0546], ["Si", 0.9991, 0.3337, 0.0548], ["C", 0.1667, 0.5, 0.0688], ["C", 0.3333, 0.8333, 0.0688], ["C", 0.1667, 1.0, 0.0688], ["C", 0.3333, 0.3333, 0.0688], ["C", 0.5, 0.6667, 0.0688], ["C", 0.5, 0.1667, 0.0688], ["C", 0.6667, 0.5, 0.0688], ["C", 0.8333, 0.8333, 0.0688], ["C", 0.6667, 1.0, 0.0688], ["C", 0.8333, 0.3333, 0.0688], ["C", 0.0, 0.6667, 0.0688], ["C", 0.0, 0.1667, 0.0688], ["Si", 0.1667, 0.5, 0.1102], ["Si", 0.3333, 0.8333, 0.1102], ["Si", 0.1667, 1.0, 0.1102], ["Si", 0.3333, 0.3333, 0.1102], ["Si", 0.5, 0.6667, 0.1102], ["Si", 0.5, 0.1667, 0.1102], ["Si", 0.6667, 0.5, 0.1102], ["Si", 0.8333, 0.8333, 0.1102], ["Si", 0.6667, 1.0, 0.1102], ["Si", 0.8333, 0.3333, 0.1102], ["Si", 0.0, 0.6667, 0.1102], ["Si", 0.0, 0.1667, 0.1102], ["C", 0.1667, 0.6667, 0.1241], ["C", 0.3333, 0.0, 0.1241], ["C", 0.1667, 0.1667, 0.1241], ["C", 0.3333, 0.5, 0.1241], ["C", 0.5, 0.8333, 0.1241], ["C", 0.5, 0.3333, 0.1241], ["C", 0.6667, 0.6667, 0.1241], ["C", 0.8333, 0.0, 0.1241], ["C", 0.6667, 0.1667, 0.1241], ["C", 0.8333, 0.5, 0.1241], ["C", 0.0, 0.8333, 0.1241], ["C", 0.0, 0.3333, 0.1241], ["Si", 0.1667, 0.6667, 0.1654], ["Si", 0.3333, 0.0, 0.1654], ["Si", 0.1667, 0.1667, 0.1654], ["Si", 0.3333, 0.5, 0.1654], ["Si", 0.5, 0.8333, 0.1654], ["Si", 0.5, 0.3333, 0.1654], ["Si", 0.6667, 0.6667, 0.1654], ["Si", 0.8333, 0.0, 0.1654], ["Si", 0.6667, 0.1667, 0.1654], ["Si", 0.8333, 0.5, 0.1654], ["Si", 0.0, 0.8333, 0.1654], ["Si", 0.0, 0.3333, 0.1654], ["C", 1.0, 0.5, 0.179], ["C", 0.1667, 0.8333, 0.179], ["C", 0.0, 0.0, 0.179], ["C", 0.1667, 0.3333, 0.179], ["C", 0.3333, 0.6667, 0.179], ["C", 0.3333, 0.1667, 0.179], ["C", 0.5, 0.5, 0.179], ["C", 0.6667, 0.8333, 0.179], ["C", 0.5, 1.0, 0.179], ["C", 0.6667, 0.3333, 0.179], ["C", 0.8333, 0.6667, 0.179], ["C", 0.8333, 0.1667, 0.179], ["Si", 1.0, 0.5, 0.2205], ["Si", 0.1667, 0.8333, 0.2205], ["Si", 0.0, 0.0, 0.2205], ["Si", 0.1667, 0.3333, 0.2205], ["Si", 0.3333, 0.6667, 0.2205], ["Si", 0.3333, 0.1667, 0.2205], ["Si", 0.5, 0.5, 0.2205], ["Si", 0.6667, 0.8333, 0.2205], ["Si", 0.5, 1.0, 0.2205], ["Si", 0.6667, 0.3333, 0.2205], ["Si", 0.8333, 0.6667, 0.2205], ["Si", 0.8333, 0.1667, 0.2205], ["C", 0.1667, 0.6667, 0.2343], ["C", 0.3333, 0.0, 0.2343], ["C", 0.1667, 0.1667, 0.2343], ["C", 0.3333, 0.5, 0.2343], ["C", 0.5, 0.8333, 0.2343], ["C", 0.5, 0.3333, 0.2343], ["C", 0.6667, 0.6667, 0.2343], ["C", 0.8333, 0.0, 0.2343], ["C", 0.6667, 0.1667, 0.2343], ["C", 0.8333, 0.5, 0.2343], ["C", 0.0, 0.8333, 0.2343], ["C", 0.0, 0.3333, 0.2343], ["H", 0.1667, 0.6667, 0.2577], ["H", 0.3333, 0.0, 0.2577], ["H", 0.1667, 0.1667, 0.2577], ["H", 0.3333, 0.5, 0.2577], ["H", 0.5, 0.8333, 0.2577], ["H", 0.5, 0.3333, 0.2577], ["H", 0.6667, 0.6667, 0.2577], ["H", 0.8333, 0.0, 0.2577], ["H", 0.6667, 0.1667, 0.2577], ["H", 0.8333, 0.5, 0.2577], ["H", 0.0, 0.8333, 0.2577], ["H", 0.0, 0.3333, 0.2577], ["O", 0.1366, 0.1218, 0.8063], ["O", 0.3444, 0.8248, 0.6854], ["O", 0.6064, 0.0389, 0.6919], ["O", 0.331, 0.6823, 0.6357], ["Mg", 0.7264, 0.9931, 0.6636], ["O", 0.3329, 0.3304, 0.9094], ["N", 0.8998, 0.7654, 0.7983], ["O", 0.6417, 0.3442, 0.7191], ["Mg", 0.6264, 0.1501, 0.8703], ["O", 0.4813, 0.9706, 0.6362], ["N", 0.4502, 0.1318, 0.9182], ["O", 0.754, 0.6001, 0.6957], ["O", 0.6674, 0.8436, 0.964], ["Si", 0.3649, 0.0413, 0.9482], ["Mg", 0.4971, 0.3468, 0.9389], ["Si", 0.2321, 0.2666, 0.8255], ["Si", 0.719, 0.0786, 0.7826], ["Mg", 0.6632, 0.7578, 0.7174], ["Mg", 0.3235, 0.9272, 0.7744], ["Mg", 0.8166, 0.0118, 0.9405], ["Mg", 0.8742, 0.5227, 0.7188], ["O", 0.7104, 0.071, 0.9031], ["Mg", 0.0372, 0.3611, 0.6641], ["Si", 0.1536, 0.1447, 0.6495], ["Si", 0.9708, 0.8141, 0.762], ["O", 0.347, 0.2816, 0.7475], ["O", 0.8815, 0.4504, 0.6804], ["O", 0.2936, 0.7182, 0.7704], ["Si", 0.9499, 0.9376, 0.8894], ["N", 0.8693, 0.2765, 0.8646], ["Si", 0.4678, 0.9232, 0.7104], ["Si", 0.6058, 0.4754, 0.7099], ["O", 0.4542, 0.0004, 0.8535], ["Mg", 0.4728, 0.1977, 0.7426], ["O", 0.1411, 0.1369, 0.6844], ["Mg", 0.1614, 0.1405, 0.7646], ["O", 0.8191, 0.3726, 0.9146], ["O", 0.928, 0.5588, 0.8673], ["O", 0.489, 0.0172, 0.9659], ["Mg", 0.0918, 0.5814, 0.7655], ["O", 0.9732, 0.7005, 0.9154], ["O", 0.0144, 0.0046, 0.6349], ["Mg", 0.7525, 0.8303, 0.7877], ["O", 0.0591, 0.2035, 0.7374], ["O", 0.3365, 0.1683, 0.9658], ["Mg", 0.9565, 0.3481, 0.8236], ["O", 0.1562, 0.3654, 0.8307], ["N", 0.5425, 0.9542, 0.7832], ["O", 0.3357, 0.7084, 0.8453], ["O", 0.4668, 0.4951, 0.6372], ["O", 0.1401, 0.9444, 0.7617], ["O", 0.2529, 0.4494, 0.6815], ["O", 0.3865, 0.3939, 0.81], ["Si", 0.8691, 0.5902, 0.7904], ["Mg", 0.6671, 0.1867, 0.9352], ["O", 0.8345, 0.6835, 0.9644], ["Mg", 0.566, 0.4495, 0.8361], ["O", 0.6043, 0.5163, 0.9111], ["O", 0.5828, 0.5599, 0.737], ["O", 0.591, 0.2782, 0.8394], ["Mg", 0.9973, 0.8532, 0.9415], ["Mg", 0.7206, 0.2459, 0.6867], ["O", 0.1049, 0.0243, 0.9077], ["N", 0.8432, 0.6454, 0.638], ["O", 0.0885, 0.4886, 0.9008], ["O", 0.6795, 0.8377, 0.635], ["Mg", 0.7444, 0.7323, 0.6628], ["Si", 0.3079, 0.8452, 0.8481], ["O", 0.2405, 0.898, 0.8199], ["Si", 0.6372, 0.2923, 0.8039], ["Mg", 0.0588, 0.9174, 0.823], ["O", 0.2876, 0.1931, 0.8508], ["Mg", 0.9633, 0.0269, 0.7097], ["O", 0.1954, 0.8303, 0.6367], ["Mg", 0.0151, 0.3744, 0.9389], ["Mg", 0.8395, 0.5312, 0.9398], ["O", 0.8696, 0.8713, 0.7462], ["Mg", 0.2784, 0.6538, 0.8902], ["Si", 0.4529, 0.4963, 0.8967], ["O", 0.9768, 0.1958, 0.9159], ["O", 0.4829, 0.18, 0.7879], ["Si", 0.8528, 0.5005, 0.6486], ["O", 0.7992, 0.899, 0.6892], ["O", 0.8373, 0.1699, 0.6383], ["O", 0.4666, 0.5156, 0.8613], ["O", 0.8304, 0.8612, 0.9152], ["O", 0.9733, 0.8327, 0.8657], ["N", 0.9439, 0.6459, 0.7547], ["O", 0.9111, 0.0392, 0.8692], ["Mg", 0.3043, 0.1412, 0.8905], ["O", 0.8182, 0.1744, 0.9638], ["O", 0.8195, 0.0273, 0.7983], ["Si", 0.4694, 0.7897, 0.7681], ["O", 0.6627, 0.3447, 0.9635], ["O", 0.0021, 0.0201, 0.9637], ["O", 0.5099, 0.8157, 0.7314], ["O", 0.2047, 0.8919, 0.9617], ["O", 0.7884, 0.1495, 0.7499], ["O", 0.5073, 0.5083, 0.9648], ["Si", 0.4198, 0.5147, 0.6706], ["Mg", 0.1496, 0.2016, 0.9338], ["N", 0.6882, 0.4673, 0.7964], ["O", 0.4571, 0.3977, 0.6897], ["Si", 0.9375, 0.2551, 0.7317], ["O", 0.5402, 0.6687, 0.6819], ["O", 0.9734, 0.5264, 0.803], ["O", 0.7003, 0.3487, 0.6376], ["O", 0.155, 0.3397, 0.9636], ["O", 0.9922, 0.4225, 0.7387], ["O", 0.3036, 0.1603, 0.6361], ["Si", 0.9286, 0.4275, 0.886], ["Mg", 0.3906, 0.1087, 0.8279], ["O", 0.1439, 0.288, 0.6354], ["Si", 0.337, 0.8271, 0.6501], ["Mg", 0.3597, 0.5589, 0.8284], ["Mg", 0.6299, 0.6835, 0.9363], ["O", 0.9946, 0.4917, 0.6336], ["O", 0.9902, 0.5088, 0.9643], ["Si", 0.0282, 0.7222, 0.8821], ["Si", 0.8713, 0.1497, 0.8869], ["Mg", 0.2572, 0.3063, 0.7109], ["O", 0.4054, 0.9976, 0.7325], ["Mg", 0.4879, 0.4646, 0.7721], ["N", 0.206, 0.8004, 0.8789], ["O", 0.4292, 0.6243, 0.9101], ["O", 0.7525, 0.2327, 0.801], ["O", 0.5278, 0.6869, 0.7836], ["O", 0.9039, 0.2242, 0.6968]]}, "structure_after_r2scan": {"lattice_angstrom": [[9.228, 5.328, 0.0], [-9.228, 5.328, 0.0], [0.0, 0.0, 45.678]], "sites_fractional": [["Si", 0.0005, 0.4971, 0.5978], ["Si", 0.1679, 0.8291, 0.6005], ["Si", 0.9978, 0.9941, 0.5984], ["Si", 0.1611, 0.3221, 0.5991], ["Si", 0.3326, 0.6642, 0.599], ["Si", 0.3302, 0.1619, 0.5993], ["Si", 0.4946, 0.4962, 0.6014], ["Si", 0.669, 0.8301, 0.6006], ["Si", 0.4975, 0.9934, 0.5997], ["Si", 0.6704, 0.3321, 0.6013], ["Si", 0.8358, 0.659, 0.6007], ["Si", 0.8304, 0.1621, 0.6026], ["C", 0.1667, 0.6643, 0.5854], ["C", 0.3328, 0.9971, 0.5862], ["C", 0.1655, 0.1615, 0.5846], ["C", 0.3284, 0.4943, 0.587], ["C", 0.501, 0.8295, 0.5859], ["C", 0.5006, 0.3309, 0.5883], ["C", 0.6654, 0.6607, 0.5873], ["C", 0.8332, 0.9989, 0.5864], ["C", 0.6646, 0.1627, 0.5878], ["C", 0.8326, 0.494, 0.5849], ["C", 0.0007, 0.829, 0.5866], ["C", 0.9977, 0.3275, 0.5867], ["Si", 0.1666, 0.6667, 0.5446], ["Si", 0.3329, 0.9995, 0.545], ["Si", 0.1663, 0.1658, 0.5442], ["Si", 0.3323, 0.4992, 0.5451], ["Si", 0.5005, 0.8328, 0.5449], ["Si", 0.5008, 0.3333, 0.5457], ["Si", 0.6663, 0.6654, 0.5457], ["Si", 0.8332, 0.0003, 0.5452], ["Si", 0.6664, 0.1661, 0.5456], ["Si", 0.8326, 0.4989, 0.5445], ["Si", 0.0003, 0.8324, 0.5451], ["Si", 0.9992, 0.3316, 0.5451], ["C", 0.1667, 0.5, 0.5312], ["C", 0.3333, 0.8333, 0.5312], ["C", 0.1667, 1.0, 0.5312], ["C", 0.3333, 0.3333, 0.5312], ["C", 0.5, 0.6667, 0.5312], ["C", 0.5, 0.1667, 0.5312], ["C", 0.6667, 0.5, 0.5312], ["C", 0.8333, 0.8333, 0.5312], ["C", 0.6667, 1.0, 0.5312], ["C", 0.8333, 0.3333, 0.5312], ["C", 0.0, 0.6667, 0.5312], ["C", 0.0, 0.1667, 0.5312], ["Si", 0.1667, 0.5, 0.4897], ["Si", 0.3333, 0.8333, 0.4897], ["Si", 0.1667, 1.0, 0.4897], ["Si", 0.3333, 0.3333, 0.4897], ["Si", 0.5, 0.6667, 0.4897], ["Si", 0.5, 0.1667, 0.4897], ["Si", 0.6667, 0.5, 0.4897], ["Si", 0.8333, 0.8333, 0.4897], ["Si", 0.6667, 1.0, 0.4897], ["Si", 0.8333, 0.3333, 0.4897], ["Si", 0.0, 0.6667, 0.4897], ["Si", 0.0, 0.1667, 0.4897], ["C", 0.1667, 0.6667, 0.4759], ["C", 0.3333, 0.0, 0.4759], ["C", 0.1667, 0.1667, 0.4759], ["C", 0.3333, 0.5, 0.4759], ["C", 0.5, 0.8333, 0.4759], ["C", 0.5, 0.3333, 0.4759], ["C", 0.6667, 0.6667, 0.4759], ["C", 0.8333, 0.0, 0.4759], ["C", 0.6667, 0.1667, 0.4759], ["C", 0.8333, 0.5, 0.4759], ["C", 0.0, 0.8333, 0.4759], ["C", 0.0, 0.3333, 0.4759], ["Si", 0.1667, 0.6667, 0.4346], ["Si", 0.3333, 0.0, 0.4346], ["Si", 0.1667, 0.1667, 0.4346], ["Si", 0.3333, 0.5, 0.4346], ["Si", 0.5, 0.8333, 0.4346], ["Si", 0.5, 0.3333, 0.4346], ["Si", 0.6667, 0.6667, 0.4346], ["Si", 0.8333, 0.0, 0.4346], ["Si", 0.6667, 0.1667, 0.4346], ["Si", 0.8333, 0.5, 0.4346], ["Si", 0.0, 0.8333, 0.4346], ["Si", 0.0, 0.3333, 0.4346], ["C", 1.0, 0.5, 0.4209], ["C", 0.1667, 0.8333, 0.4209], ["C", 0.0, 0.0, 0.4209], ["C", 0.1667, 0.3333, 0.4209], ["C", 0.3333, 0.6667, 0.4209], ["C", 0.3333, 0.1667, 0.4209], ["C", 0.5, 0.5, 0.4209], ["C", 0.6667, 0.8333, 0.4209], ["C", 0.5, 1.0, 0.4209], ["C", 0.6667, 0.3333, 0.4209], ["C", 0.8333, 0.6667, 0.4209], ["C", 0.8333, 0.1667, 0.4209], ["Si", 1.0, 0.5, 0.3795], ["Si", 0.1667, 0.8333, 0.3795], ["Si", 0.0, 0.0, 0.3795], ["Si", 0.1667, 0.3333, 0.3795], ["Si", 0.3333, 0.6667, 0.3795], ["Si", 0.3333, 0.1667, 0.3795], ["Si", 0.5, 0.5, 0.3795], ["Si", 0.6667, 0.8333, 0.3795], ["Si", 0.5, 1.0, 0.3795], ["Si", 0.6667, 0.3333, 0.3795], ["Si", 0.8333, 0.6667, 0.3795], ["Si", 0.8333, 0.1667, 0.3795], ["C", 0.1667, 0.6667, 0.3656], ["C", 0.3333, 0.0, 0.3656], ["C", 0.1667, 0.1667, 0.3656], ["C", 0.3333, 0.5, 0.3656], ["C", 0.5, 0.8333, 0.3656], ["C", 0.5, 0.3333, 0.3656], ["C", 0.6667, 0.6667, 0.3656], ["C", 0.8333, 0.0, 0.3656], ["C", 0.6667, 0.1667, 0.3656], ["C", 0.8333, 0.5, 0.3656], ["C", 0.0, 0.8333, 0.3656], ["C", 0.0, 0.3333, 0.3656], ["H", 0.1667, 0.6667, 0.3422], ["H", 0.3333, 0.0, 0.3422], ["H", 0.1667, 0.1667, 0.3422], ["H", 0.3333, 0.5, 0.3422], ["H", 0.5, 0.8333, 0.3422], ["H", 0.5, 0.3333, 0.3422], ["H", 0.6667, 0.6667, 0.3422], ["H", 0.8333, 0.0, 0.3422], ["H", 0.6667, 0.1667, 0.3422], ["H", 0.8333, 0.5, 0.3422], ["H", 0.0, 0.8333, 0.3422], ["H", 0.0, 0.3333, 0.3422], ["Si", 0.9954, 0.5004, 0.9988], ["Si", 0.1741, 0.8458, 0.9988], ["Si", 0.0003, 0.0059, 0.9991], ["Si", 0.1625, 0.3349, 0.9985], ["Si", 0.3337, 0.6687, 0.0068], ["Si", 0.3335, 0.1714, 0.0021], ["Si", 0.5032, 0.5038, 0.9993], ["Si", 0.6689, 0.8349, 0.9989], ["Si", 0.5006, 0.0056, 0.002], ["Si", 0.666, 0.337, 0.9991], ["Si", 0.8322, 0.6696, 0.9994], ["Si", 0.8305, 0.1693, 0.9991], ["C", 0.1667, 0.6721, 0.0117], ["C", 0.3346, 0.0045, 0.0151], ["C", 0.1666, 0.171, 0.0136], ["C", 0.3326, 0.5011, 0.0131], ["C", 0.5014, 0.8367, 0.0133], ["C", 0.5003, 0.3367, 0.0141], ["C", 0.6671, 0.6701, 0.0139], ["C", 0.8329, 0.0031, 0.0132], ["C", 0.6667, 0.1705, 0.014], ["C", 0.8322, 0.503, 0.0136], ["C", 0.0032, 0.8378, 0.0123], ["C", 0.9985, 0.336, 0.0133], ["Si", 0.1658, 0.6675, 0.0553], ["Si", 0.3331, 0.0009, 0.0558], ["Si", 0.1659, 0.1673, 0.0549], ["Si", 0.3331, 0.4994, 0.0554], ["Si", 0.5011, 0.834, 0.0558], ["Si", 0.5008, 0.3342, 0.0551], ["Si", 0.6673, 0.6672, 0.0548], ["Si", 0.8336, 0.0004, 0.0546], ["Si", 0.6671, 0.1682, 0.0551], ["Si", 0.8323, 0.4997, 0.0547], ["Si", 0.0008, 0.8344, 0.0544], ["Si", 0.9989, 0.3329, 0.0546], ["C", 0.1667, 0.5, 0.0688], ["C", 0.3333, 0.8333, 0.0688], ["C", 0.1667, 1.0, 0.0688], ["C", 0.3333, 0.3333, 0.0688], ["C", 0.5, 0.6667, 0.0688], ["C", 0.5, 0.1667, 0.0688], ["C", 0.6667, 0.5, 0.0688], ["C", 0.8333, 0.8333, 0.0688], ["C", 0.6667, 1.0, 0.0688], ["C", 0.8333, 0.3333, 0.0688], ["C", 0.0, 0.6667, 0.0688], ["C", 0.0, 0.1667, 0.0688], ["Si", 0.1667, 0.5, 0.1102], ["Si", 0.3333, 0.8333, 0.1102], ["Si", 0.1667, 1.0, 0.1102], ["Si", 0.3333, 0.3333, 0.1102], ["Si", 0.5, 0.6667, 0.1102], ["Si", 0.5, 0.1667, 0.1102], ["Si", 0.6667, 0.5, 0.1102], ["Si", 0.8333, 0.8333, 0.1102], ["Si", 0.6667, 1.0, 0.1102], ["Si", 0.8333, 0.3333, 0.1102], ["Si", 0.0, 0.6667, 0.1102], ["Si", 0.0, 0.1667, 0.1102], ["C", 0.1667, 0.6667, 0.1241], ["C", 0.3333, 0.0, 0.1241], ["C", 0.1667, 0.1667, 0.1241], ["C", 0.3333, 0.5, 0.1241], ["C", 0.5, 0.8333, 0.1241], ["C", 0.5, 0.3333, 0.1241], ["C", 0.6667, 0.6667, 0.1241], ["C", 0.8333, 0.0, 0.1241], ["C", 0.6667, 0.1667, 0.1241], ["C", 0.8333, 0.5, 0.1241], ["C", 0.0, 0.8333, 0.1241], ["C", 0.0, 0.3333, 0.1241], ["Si", 0.1667, 0.6667, 0.1654], ["Si", 0.3333, 0.0, 0.1654], ["Si", 0.1667, 0.1667, 0.1654], ["Si", 0.3333, 0.5, 0.1654], ["Si", 0.5, 0.8333, 0.1654], ["Si", 0.5, 0.3333, 0.1654], ["Si", 0.6667, 0.6667, 0.1654], ["Si", 0.8333, 0.0, 0.1654], ["Si", 0.6667, 0.1667, 0.1654], ["Si", 0.8333, 0.5, 0.1654], ["Si", 0.0, 0.8333, 0.1654], ["Si", 0.0, 0.3333, 0.1654], ["C", 1.0, 0.5, 0.179], ["C", 0.1667, 0.8333, 0.179], ["C", 0.0, 0.0, 0.179], ["C", 0.1667, 0.3333, 0.179], ["C", 0.3333, 0.6667, 0.179], ["C", 0.3333, 0.1667, 0.179], ["C", 0.5, 0.5, 0.179], ["C", 0.6667, 0.8333, 0.179], ["C", 0.5, 1.0, 0.179], ["C", 0.6667, 0.3333, 0.179], ["C", 0.8333, 0.6667, 0.179], ["C", 0.8333, 0.1667, 0.179], ["Si", 1.0, 0.5, 0.2205], ["Si", 0.1667, 0.8333, 0.2205], ["Si", 0.0, 0.0, 0.2205], ["Si", 0.1667, 0.3333, 0.2205], ["Si", 0.3333, 0.6667, 0.2205], ["Si", 0.3333, 0.1667, 0.2205], ["Si", 0.5, 0.5, 0.2205], ["Si", 0.6667, 0.8333, 0.2205], ["Si", 0.5, 1.0, 0.2205], ["Si", 0.6667, 0.3333, 0.2205], ["Si", 0.8333, 0.6667, 0.2205], ["Si", 0.8333, 0.1667, 0.2205], ["C", 0.1667, 0.6667, 0.2343], ["C", 0.3333, 0.0, 0.2343], ["C", 0.1667, 0.1667, 0.2343], ["C", 0.3333, 0.5, 0.2343], ["C", 0.5, 0.8333, 0.2343], ["C", 0.5, 0.3333, 0.2343], ["C", 0.6667, 0.6667, 0.2343], ["C", 0.8333, 0.0, 0.2343], ["C", 0.6667, 0.1667, 0.2343], ["C", 0.8333, 0.5, 0.2343], ["C", 0.0, 0.8333, 0.2343], ["C", 0.0, 0.3333, 0.2343], ["H", 0.1667, 0.6667, 0.2577], ["H", 0.3333, 0.0, 0.2577], ["H", 0.1667, 0.1667, 0.2577], ["H", 0.3333, 0.5, 0.2577], ["H", 0.5, 0.8333, 0.2577], ["H", 0.5, 0.3333, 0.2577], ["H", 0.6667, 0.6667, 0.2577], ["H", 0.8333, 0.0, 0.2577], ["H", 0.6667, 0.1667, 0.2577], ["H", 0.8333, 0.5, 0.2577], ["H", 0.0, 0.8333, 0.2577], ["H", 0.0, 0.3333, 0.2577], ["O", 0.147, 0.0957, 0.8052], ["O", 0.3468, 0.8138, 0.6847], ["O", 0.6151, 0.0173, 0.6905], ["O", 0.3318, 0.6799, 0.6351], ["Mg", 0.7582, 0.9888, 0.6656], ["O", 0.3375, 0.3184, 0.9088], ["N", 0.9061, 0.7349, 0.7974], ["O", 0.6416, 0.3147, 0.7168], ["Mg", 0.6282, 0.1268, 0.869], ["O", 0.4779, 0.9703, 0.6358], ["N", 0.4488, 0.1175, 0.9181], ["O", 0.7544, 0.5556, 0.6885], ["O", 0.6669, 0.8359, 0.9635], ["Si", 0.3639, 0.0317, 0.9483], ["Mg", 0.4966, 0.3371, 0.9393], ["Si", 0.2387, 0.2419, 0.8242], ["Si", 0.7219, 0.0477, 0.7817], ["Mg", 0.6687, 0.7383, 0.7176], ["Mg", 0.3301, 0.901, 0.7732], ["Mg", 0.8194, 0.0022, 0.9404], ["Mg", 0.8687, 0.4736, 0.7195], ["O", 0.7127, 0.0562, 0.9032], ["Mg", 0.0434, 0.3629, 0.6654], ["Si", 0.1551, 0.1395, 0.6491], ["Si", 0.9757, 0.7819, 0.761], ["O", 0.3534, 0.2607, 0.7463], ["O", 0.8908, 0.4269, 0.6795], ["O", 0.2975, 0.6881, 0.7691], ["Si", 0.9527, 0.9229, 0.8891], ["N", 0.8708, 0.2598, 0.8643], ["Si", 0.4763, 0.9052, 0.7093], ["Si", 0.6106, 0.4463, 0.7067], ["O", 0.4573, 0.9735, 0.8527], ["Mg", 0.4795, 0.1751, 0.7416], ["O", 0.1471, 0.1207, 0.6837], ["Mg", 0.1697, 0.1139, 0.7635], ["O", 0.8196, 0.3579, 0.9144], ["O", 0.9258, 0.543, 0.8675], ["O", 0.4883, 0.0093, 0.9661], ["Mg", 0.0952, 0.5482, 0.7644], ["O", 0.9779, 0.6898, 0.9155], ["O", 0.0127, 0.0032, 0.6345], ["Mg", 0.7587, 0.8008, 0.7868], ["O", 0.0599, 0.1696, 0.7362], ["O", 0.3364, 0.1608, 0.9655], ["Mg", 0.9591, 0.3181, 0.8227], ["O", 0.1586, 0.3366, 0.8295], ["N", 0.5456, 0.9247, 0.7823], ["O", 0.3355, 0.6813, 0.8446], ["O", 0.4662, 0.4872, 0.6367], ["O", 0.1443, 0.9151, 0.76], ["O", 0.2571, 0.4362, 0.6823], ["O", 0.3913, 0.3715, 0.8085], ["Si", 0.8741, 0.5597, 0.7896], ["Mg", 0.6655, 0.1739, 0.9349], ["O", 0.8328, 0.6743, 0.9639], ["Mg", 0.5697, 0.4244, 0.8344], ["O", 0.6104, 0.5038, 0.9115], ["O", 0.603, 0.538, 0.7341], ["O", 0.5939, 0.2517, 0.8384], ["Mg", 0.9979, 0.8426, 0.9414], ["Mg", 0.7237, 0.2187, 0.6762], ["O", 0.1073, 0.0119, 0.9075], ["N", 0.8483, 0.6437, 0.637], ["O", 0.0874, 0.4705, 0.9004], ["O", 0.6836, 0.835, 0.6354], ["Mg", 0.7394, 0.7151, 0.6614], ["Si", 0.3097, 0.8196, 0.8473], ["O", 0.2443, 0.8718, 0.8189], ["Si", 0.6406, 0.2635, 0.8029], ["Mg", 0.0635, 0.8901, 0.8218], ["O", 0.2964, 0.1736, 0.8499], ["Mg", 0.9796, 0.9887, 0.71], ["O", 0.1957, 0.8276, 0.6365], ["Mg", 0.0092, 0.3602, 0.939], ["Mg", 0.8369, 0.5199, 0.9389], ["O", 0.8742, 0.8391, 0.7454], ["Mg", 0.2784, 0.6316, 0.8893], ["Si", 0.4608, 0.4827, 0.8959], ["O", 0.9785, 0.1824, 0.9159], ["O", 0.4857, 0.1517, 0.787], ["Si", 0.8502, 0.4998, 0.6514], ["O", 0.8111, 0.8739, 0.6895], ["O", 0.8261, 0.1635, 0.6386], ["O", 0.4749, 0.4947, 0.8604], ["O", 0.8327, 0.8483, 0.915], ["O", 0.9773, 0.8181, 0.8657], ["N", 0.9466, 0.6127, 0.7535], ["O", 0.9127, 0.0243, 0.8691], ["Mg", 0.3062, 0.1274, 0.8902], ["O", 0.8187, 0.1667, 0.9634], ["O", 0.8237, 0.9976, 0.7974], ["Si", 0.4736, 0.7623, 0.7667], ["O", 0.6622, 0.3366, 0.9632], ["O", 0.0018, 0.0111, 0.9634], ["O", 0.5131, 0.793, 0.7299], ["O", 0.2042, 0.8842, 0.9619], ["O", 0.7893, 0.114, 0.7487], ["O", 0.5061, 0.5011, 0.9644], ["Si", 0.4226, 0.4985, 0.6708], ["Mg", 0.1527, 0.1927, 0.9336], ["N", 0.6919, 0.4379, 0.7947], ["O", 0.4567, 0.3759, 0.6881], ["Si", 0.9361, 0.218, 0.7299], ["O", 0.5464, 0.65, 0.6823], ["O", 0.9769, 0.4942, 0.8022], ["O", 0.7, 0.3463, 0.638], ["O", 0.155, 0.332, 0.9632], ["O", 0.9937, 0.3857, 0.7378], ["O", 0.3036, 0.1562, 0.6351], ["Si", 0.9281, 0.4111, 0.8855], ["Mg", 0.3935, 0.0817, 0.827], ["O", 0.1423, 0.283, 0.6356], ["Si", 0.3379, 0.8241, 0.6497], ["Mg", 0.3607, 0.5325, 0.8279], ["Mg", 0.6339, 0.6743, 0.936], ["O", 0.9929, 0.4931, 0.6337], ["O", 0.9893, 0.5006, 0.9639], ["Si", 0.0306, 0.7061, 0.8821], ["Si", 0.8735, 0.1348, 0.8869], ["Mg", 0.2597, 0.2868, 0.7105], ["O", 0.413, 0.9766, 0.7318], ["Mg", 0.4992, 0.4447, 0.7697], ["N", 0.2066, 0.7779, 0.8778], ["O", 0.436, 0.6112, 0.9085], ["O", 0.7547, 0.2023, 0.8], ["O", 0.536, 0.6595, 0.7805], ["O", 0.9077, 0.1959, 0.6946]]}, "definitions": "The barrier for holes is the channel's valence edge less the insulator's, and that for electrons is the insulator's conduction edge less the channel's. By our own rule, the glass's valence edge passes over one filled level for every 20 anions, which in oxides usually puts it 0.2 to 0.7 eV under the highest, and with nitrogen can put it further. Its conduction edge passes over up to as many empty levels that are spread over fewer than ten atoms.", "run_times": ["r²SCAN and HSE06 on the channel's crystal (8 atoms): 8 s on 16 vCPUs (Intel Xeon).", "melt, quench and vibrations of the glass with PET-MAD, 6 runs (128 atoms): 2,172 to 3,231 s each on 4 vCPUs (AMD EPYC).", "r²SCAN relaxation of the glass in the DFT code, 6 runs (128 atoms): 153 to 487 s each on 16 vCPUs (AMD EPYC, Intel Xeon).", "levels of the glass in the DFT code, once with HSE06 and twice with dielectric-dependent PBE0, 6 runs (128 atoms): 272 to 556 s each on 16 vCPUs (AMD EPYC).", "melt and quench of the insulator on the channel with PET-MAD, 10 runs (296 atoms): 1,374 to 2,069 s each on 16 vCPUs (AMD EPYC).", "r²SCAN relaxation of the stack in the DFT code, 10 runs (392 atoms): 215 to 770 s each on 16 vCPUs (AMD EPYC, Intel Xeon)."]}